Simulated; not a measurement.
{"formula": "MgCr3O(PO4)3", "space_group": "P2_1/m", "property": "band gap", "method": {"name": "HSE06, without phonons or spin–orbit coupling", "program": "dft", "known_error": "In our tests on 44 magnetic insulators of 3d metals, HSE06 missed the measured gap, mostly an edge of absorption, by 0.7 eV on average, and was usually too wide."}, "notes": ["Excitations within a partly filled d shell can absorb light far below this gap.", "Coordinates of k are in the reciprocal axes of the conventional cell.", "The remaining notes are on the crystal's structure and ground state.", "r²SCAN+U can choose the wrong magnetic order, or give one to a crystal that really has none."], "caution": "The crystal's structure or ground state is in some doubt; see the notes after the results.", "values": {"band_gap_eV": 3.4, "gap_type": "direct", "valence_top_at": "zone-boundary point k = (0, 0, 0.5)", "conduction_bottom_at": "zone-boundary point k = (0, 0, 0.5)", "least_direct_gap_eV": 3.4, "sizes_of_the_largest_moments_within_atomic_spheres_μB": {"Cr": 2.47}}, "structure": {"cell": {"a": 7.313, "b": 6.228, "c": 10.206, "beta": 100.24}, "sites": [["Mg", "2e", 0.3683, 0.25, 0.8378], ["Cr", "2a", 0, 0, 0], ["Cr", "2e", 0.3622, 0.25, 0.2016], ["Cr", "2e", 0.7677, 0.25, 0.4417], ["P", "2e", 0.2132, 0.25, 0.4871], ["P", "2e", 0.6885, 0.25, 0.1167], ["P", "2e", 0.7284, 0.25, 0.767], ["O", "2e", 0.0135, 0.25, 0.4088], ["O", "2e", 0.1206, 0.25, 0.0981], ["O", "2e", 0.3464, 0.25, 0.3869], ["O", "2e", 0.4911, 0.25, 0.0328], ["O", "2e", 0.6428, 0.25, 0.2577], ["O", "2e", 0.7892, 0.25, 0.6345], ["O", "2e", 0.9062, 0.25, 0.8785], ["O", "4f", 0.2111, 0.5377, 0.901], ["O", "4f", 0.2552, 0.0578, 0.582], ["O", "4f", 0.3965, 0.5627, 0.2056]], "relaxed_in": "r²SCAN+U (U = 1 eV on Cr)", "starting_structure": "a guess, made by putting other elements into a known structure and scaling its cell"}, "ground_state": {"method": "r²SCAN+U", "program": "dft", "energy_above_hull_meV_per_atom": 66, "band_gap_eV": 1.83, "magnetic_order": "ferrimagnetic", "kind_of_order_is_decided_in_this_method": false}, "notes_on_the_results": {"notes": ["Both edges belong to the majority spin.", "The conduction bands are as low at Γ, to within 0.01 eV.", "The remaining notes are on the crystal's structure and ground state.", "The magnetic order is undecided, since the lowest states are too close to rank with confidence.", "The gap depends on the order: in r²SCAN+U and on the same k-points, another state, with opposed spins and no net moment, has a gap that is 0.42 eV wider."]}, "run_times": {"this_property": ["HSE06 single point with band energies (40 atoms, 18 k-points, bands at 6 k-points, spin-polarised): 2.0 min on 16 vCPUs (AMD EPYC)."]}}